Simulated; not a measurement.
{"formula": "Sn4GeS6", "space_group": "Cc", "property": "refractive index and optical absorption", "method": {"name": "r²SCAN+rVV10 by independent particles, moved to HSE06's gap, without excitons, local fields, phonons or spin–orbit coupling", "program": "dft", "known_error": "In our tests on 54 crystals with direct gaps over 1.2 eV, it missed the refractive index measured below the gap by 3% on average, while Abbe numbers were about a quarter too high, and absorption near the edge was often only half the measured."}, "notes": ["The onsets share the error of HSE06's gap. In our tests on 150 semiconductors to which it gave 1 to 4 eV, HSE06 missed the measured gap by 0.3 eV on average, and was up to about 1 eV too narrow in ionic ones.", "Coordinates of k are in the reciprocal axes of the conventional cell.", "The remaining notes are on the crystal's structure and ground state.", "The gap in r²SCAN+rVV10 is typically 20 to 30% too narrow, by our tests."], "caution": "Some of these results are doubtful; see the notes after them.", "values": {"refractive_index_at_long_wavelengths": 2.84, "electronic_permittivity": 8.08, "refractive_index_at_589_nm": 3.36, "refractive_index_at_589_nm_by_polarisation": {"at 53° from c": 3.16, "along b": 3.17, "at 18° from a": 3.72}, "birefringence_at_long_wavelengths": 0.246, "birefringence_at_589_nm": 0.567, "abbe_number": null, "onset_of_direct_absorption_at_1_per_μm_eV": 1.91, "onset_above_band_gap_eV": 0.18, "onset_of_direct_absorption_at_10_per_μm_eV": 2.38, "direct_absorption_at_589_nm_per_μm": 6.0, "efficiency_of_an_ideal_solar_cell_0.5_μm_thick_by_direct_absorption_percent": 21.7}, "structure": {"cell": {"a": 16.322, "b": 6.923, "c": 13.354, "beta": 125.59}, "sites": [["Sn", "4a", 0, 0.043, 0], ["Sn", "4a", 0.0267, 0.4002, 0.2954], ["Sn", "4a", 0.1804, 0.1948, 0.8034], ["Sn", "4a", 0.3247, 0.3132, 0.1936], ["Ge", "4a", 0.2692, 0.2077, 0.5893], ["S", "4a", 0.0296, 0.223, 0.845], ["S", "4a", 0.1093, 0.2663, 0.5205], ["S", "4a", 0.1441, 0.1423, 0.2146], ["S", "4a", 0.3124, 0.4559, 0.5287], ["S", "4a", 0.3078, 0.0609, 0.0319], ["S", "4a", 0.3632, 0.1766, 0.7916]], "relaxed_in": "r²SCAN+rVV10", "starting_structure": "a calculated one from the Alexandria database"}, "ground_state": {"method": "r²SCAN+rVV10", "program": "dft", "energy_above_hull_meV_per_atom": 110, "magnetic_order": "none"}, "notes_on_the_results": {"notes": ["Every transition is moved up by 0.43 eV, which makes the least direct gap 1.91 eV, as in HSE06. The band gap in HSE06 is 1.74 eV, and without phonons nothing is absorbed between the two.", "The transition across r²SCAN+rVV10's least direct gap, at a point near k = (0.41, 0, −0.65), is weak: its Kane energy 2|p|²/m is 0.38 eV, as a mean over polarisations. The first transition at that point whose mean Kane energy is 1 eV or more lies 1.49 eV higher.", "The polarisations' onsets lie close together: their spread, from where one reaches 1 per μm to where all do, is 0.04 eV.", "Up to 9 eV, the mean ε₂, smoothed by 0.1 eV, has a peak of 11 at 4.9 eV.", "Light of 589 nm lies above the direct gap, so the index there is the real part of a complex one, which we haven't tested and which can change fast with the wavelength. The mean index rises by 0.1513 from 656 to 486 nm, for an Abbe number of 15.6, which doesn't count, since the crystal absorbs at or near those wavelengths.", "Sunlight (AM1.5G) offers 21.5 mA/cm² above the band gap of 1.74 eV, of which a film 500 nm thick on a mirror, with no reflection at its front, absorbs 16.5 by direct transitions. With only the radiative loss of a perfect absorber with that gap, a film's efficiency would be 21.7%."]}, "run_times": {"this_property": ["HSE06 single point with band energies (22 atoms, 24 k-points, bands at 3 k-points): 50 s on 32 vCPUs (AMD EPYC).", "r²SCAN+rVV10 single point with independent-particle optics (22 atoms, 30 k-points, 215 bands, k·p interpolation between the k-points): 52 s on 16 vCPUs (AMD EPYC).", "r²SCAN+rVV10 single point with independent-particle optics (22 atoms, 30 k-points, 1 k-point for the optics, 34 empty bands): 46 s on 16 vCPUs (AMD EPYC).", "Together these used 53 vCPU-minutes."]}}